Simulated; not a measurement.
{"formula": "BaSr2LaRh", "space_group": "P4/mmm", "property": "Bader charges", "method": {"name": "r²SCAN, with Bader's analysis of the density", "program": "our DFT code", "known_error": "In our tests on over 100 crystals, our DFT code's and VASP's mean charges of an element differed by 0.01 e in the median, and by about 0.3 e at most, in perchlorates, where our DFT code's match a calculation with all the electrons."}, "notes": ["A Bader charge is not an oxidation state: in a salt it's usually smaller, and in an alloy it also counts how the atoms share the space.", "Our own script averages the atoms' charges, and gives any maximum of the density on a bond between two like atoms of a non-metal or metalloid to those atoms.", "Electrons between the atoms, as in an electride, count as an atom's unless the density has a maximum there."], "caution": "The crystal's structure or ground state is in some doubt; see the notes after the results.", "structure": {"cell": {"a": 6.257, "c": 5.452}, "sites": [["Ba", "1a", 0, 0, 0], ["Sr", "2e", 0, 0.5, 0.5], ["La", "1c", 0.5, 0.5, 0], ["Rh", "1d", 0.5, 0.5, 0.5]], "relaxed_in": "r²SCAN", "starting_structure": "a calculated one from the Alexandria database"}, "values": {"mean_charges_e": {"Ba": 0.32, "Sr": 1.02, "La": 0.48, "Rh": -2.55}, "mean_basin_volumes_Å3": {"Ba": 52.6, "Sr": 28.9, "La": 44.5, "Rh": 52.4}, "electrons_outside_the_atoms_per_formula_unit": 0.29}, "ground_state": {"method": "r²SCAN", "program": "our DFT code", "energy_above_hull_meV_per_atom": 109, "magnetic_order": "ferromagnetic"}, "notes_on_the_results": {"notes": ["The density has maxima away from the nuclei, whose 0.29 electrons per formula unit belong to no atom.", "The basins leave out 3% of the cell, where the density is under 0.001 electrons per bohr³ or belongs to no atom.", "The remaining notes are on the crystal's structure and ground state.", "DFT often gives a metal weak moments that the real one lacks, so this one's may not be real."]}, "run_times": {"this_property": ["Our DFT code, r²SCAN single point with Bader charges, 2 runs (5 atoms, 384 k-points, spin-polarised): 39 to 67 s each on 4 vCPUs (AMD EPYC)."]}}